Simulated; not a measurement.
{"formula": "ZrPd7Ga2", "space_group": "I4/mmm", "property": "optical response and colour of a metal", "method": {"name": "r²SCAN", "program": "dft", "known_error": "In our tests on 21 metals, its reflectance near 633 nm missed the measured one by 4 percentage points in the median, but by 19 to 28 in copper, TiN and AuAl₂, and in an earlier test by 38 in VN."}, "notes": ["The spectrum is that of independent particles, without local fields or spin–orbit coupling. The free electrons' damping isn't calculated, but taken as 0.1 eV. The transitions between bands are smeared by 0.1 eV, and their lifetimes, which would smooth peaks and dips, are left out.", "A reflectance is a flat surface's at normal incidence, and the colour is that of its mirror reflection in daylight. They and ε are means over polarisations. The film is free-standing and has that mean ε, and the sunlight is AM1.5G. The sphere is far smaller than the wavelength, and a value for a range is a mean over photon energy.", "The lowest plasmon is taken as the first energy at which ε₁ rises through zero with an ε₂ under 2, or under 5 if that zero is sharp."], "values": {"unscreened_plasma_energy_of_free_electrons_eV": 3.37, "least_unscreened_plasma_energy_over_polarisations_eV": 2.38, "polarisation_of_plasmon_and_onset": "across c", "lowest_plasmon_eV": null, "interband_onset_eV": null, "reflectance_percent": {"450 nm": 58, "550 nm": 61, "633 nm": 60, "650 nm": 59}, "permittivity_at_633_nm": {"ε1": 4.8, "ε2": 34}, "interband_ε2": {"0.5 eV": 29, "0.75 eV": 25, "1 eV": 25, "1.25 eV": 21, "1.5 eV": 40, "2 eV": 34, "3 eV": 15, "5 eV": 7.8}, "colour_CIELAB": {"L*": 82, "a*": -1, "b*": 2, "C*": 3}, "sunlight_absorbed_by_an_opaque_piece_percent": 42, "daylight_through_a_10_nm_film_percent": 15, "width_of_hyperbolic_range_eV": 0.0, "absorption_of_a_small_sphere_in_water_um2_per_um3": {"400 to 700 nm": 12, "700 to 1350 nm": 3.2}, "mean_interband_ε2_from_800_to_2500_nm": 27}, "structure": {"cell": {"a": 4.041, "c": 19.812}, "sites": [["Zr", "2a", 0, 0, 0], ["Pd", "2b", 0, 0, 0.5], ["Pd", "4d", 0, 0.5, 0.25], ["Pd", "8g", 0, 0.5, 0.099], ["Ga", "4e", 0, 0, 0.3248]], "relaxed_in": "r²SCAN", "starting_structure": "a calculated one from the Alexandria database"}, "ground_state": {"method": "r²SCAN", "program": "dft", "energy_above_hull_meV_per_atom": 52, "magnetic_order": "none"}, "notes_on_the_results": {"notes": ["The free electrons' plasma energy is 3.37 eV (3.8 across c and 2.4 along c). The plasmon is given for light polarised across c, where the crystal conducts best. That polarisation's ε₁ first rises through zero at 0.67 eV, but with an ε₂ of 21 that is too damped to count as a plasmon. That polarisation has no plasmon up to 24 eV.", "Up to 8 eV, the mean ε₂ of the transitions between bands has a local peak of 41 at 1.6 eV. For light polarised across c, the ε₂ of the transitions between bands is already over 1 at 0.3 eV, the lowest energy that is looked at, so no onset is given.", "At 633 nm, depending on the polarisation, it reflects 58% across c and 62% along c, a contrast of 4 points.", "The absorption of a small sphere of it in water has no strong, clear peak between 0.5 and 5 eV, but rises to 69 μm² per μm³ by 5 eV. The sphere's plasmon needs ε₁ near −3.5 and a small ε₂.", "From 0.3 eV, the lowest energy that is looked at, to 0.67 eV, ε₁ is negative for one polarisation and positive for another, and that is the widest of several such stretches. But to count as hyperbolic it has to be larger in size than ε₂ in both, and no such range is 0.05 eV wide. Within that stretch it comes nearest at 0.57 eV, where ε is −13 + 27i across c and 21 + 43i along c."]}, "run_times": {"this_property": ["r²SCAN single point with independent-particle optics (10 atoms, 512 k-points, 172 bands, k·p interpolation between the k-points): 5.8 min on 4 vCPUs (Intel Xeon)."]}}